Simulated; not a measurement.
{"formula": "CaMn3Ga4O12", "space_group": "Im-3", "property": "Bader charges", "method": {"name": "r²SCAN+U (U = 1.7 eV on Mn), with Bader's analysis of the density", "program": "our DFT code", "known_error": "In our tests on over 100 crystals, our DFT code's and VASP's mean charges of an element differed by 0.01 e in the median, and by about 0.3 e at most, in perchlorates, where our DFT code's match a calculation with all the electrons."}, "notes": ["A Bader charge is not an oxidation state: in a salt it's usually smaller, and in an alloy it also counts how the atoms share the space.", "Our own script averages the atoms' charges, and gives any maximum of the density on a bond between two like atoms of a non-metal or metalloid to those atoms.", "Electrons between the atoms, as in an electride, count as an atom's unless the density has a maximum there.", "The remaining notes are on the crystal's structure and ground state.", "r²SCAN+U can choose the wrong magnetic order, or give one to a crystal that really has none."], "caution": "The crystal's structure or ground state is in some doubt; see the notes after the results.", "values": {"mean_charges_e": {"Ca": 1.63, "Mn": 1.85, "Ga": 2.03, "O": -1.27}, "mean_basin_volumes_Å3": {"Ca": 11.3, "Mn": 8.6, "Ga": 6.7, "O": 11.3}}, "structure": {"cell": {"a": 7.363}, "sites": [["Ca", "2a", 0, 0, 0], ["Mn", "6b", 0, 0.5, 0.5], ["Ga", "8c", 0.25, 0.25, 0.25], ["O", "24g", 0, 0.1775, 0.3114]], "relaxed_in": "r²SCAN+U (U = 1.7 eV on Mn)", "starting_structure": "a calculated one from the Alexandria database"}, "ground_state": {"method": "r²SCAN+U", "program": "our DFT code", "energy_above_hull_meV_per_atom": 97, "magnetic_order": "ferromagnetic"}, "notes_on_the_results": {"notes": ["The remaining notes are on the crystal's structure and ground state.", "The ground state's Fermi level lies about 0.2 eV below a gap of about 2.7 eV, with 1 hole between them for every 20 atoms. A functional without exact exchange, or a high symmetry, can spread out a carrier that the real crystal traps.", "The crystal comes out as a metal with its U, which suits insulators: a U favours moments, and an order of charges or orbitals that would open a gap can be missed."]}, "run_times": {"this_property": ["Our DFT code, r²SCAN+U single point with Bader charges (20 atoms, 8×8×8 k-mesh, spin-polarised): 44 s on 16 vCPUs (Intel Xeon)."]}}